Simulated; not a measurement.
{"formula": "BiSiSe3", "space_group": "R-3", "property": "large polarons", "method": {"name": "r²SCAN+rVV10, by Fröhlich's model and Feynman's solution of it, from the band masses, the Born charges and the vibrations at Γ, with the response to a field in r²SCAN", "program": "dft", "known_error": "In our tests on six simple semiconductors and halides, the electrons' coupling lay within 20% of the value that follows from measurements in five (listed by Devreese, arXiv:cond-mat/0004497) and was half of it in CuCl (whose measured phonon we took from memory), and holes, edges of d or f bands and compounds of Pb, Bi or Po weren't tested."}, "notes": ["Spin–orbit coupling is left out. Where the edge is made of the p, d or f levels of Bi or Se, it can change a mass severalfold, and the other values change with the mass.", "Masses are in electron masses, at the polar phonons' energy from each band edge, and α is the Fröhlich coupling. The model leaves out short-range forces, which can trap a carrier whatever its α.", "Here k is in the reciprocal vectors of the cell that is given.", "The remaining notes are on the crystal's structure and ground state.", "The ground state's two gaps alone don't show whether spin–orbit coupling has inverted the bands.", "Without spin–orbit coupling, the gap in r²SCAN+rVV10 of a compound of Pb, Bi or Po can be far wider than the real one, as it is in PbTe and Bi₂Te₃.", "With spin–orbit coupling a gap in r²SCAN+rVV10 is usually too narrow, unless the bands are inverted, so it needn't be nearer the real one than the gap without."], "caution": "Some of these results are doubtful; see the notes after them.", "values": {"electron_frohlich_coupling": 0.642, "electron_polaron_binding_meV": 12, "electron_polaron_mass_m_e": 0.21, "hole_frohlich_coupling": 1.14, "hole_polaron_binding_meV": 23, "hole_polaron_mass_m_e": 0.67, "mean_longitudinal_polar_phonon_meV": 19}, "structure": {"cell": {"a": 6.797, "c": 20.546}, "sites": [["Bi", "6c", 0, 0, 0.167], ["Si", "6c", 0, 0, 0.4442], ["Se", "18f", 0.0017, 0.3206, 0.5908]], "relaxed_in": "r²SCAN+rVV10", "starting_structure": "a guess, made by putting other elements into another crystal's structure, and relaxing or resizing it with learned potentials"}, "ground_state": {"method": "r²SCAN+rVV10", "program": "dft", "energy_above_hull_meV_per_atom": 0, "magnetic_order": "none"}, "notes_on_the_results": {"notes": ["ε∞ is 9.62 and ε₀ is 21.7, and 1/ε∞ − 1/ε₀, as a mean over directions, is 0.0538. The longitudinal polar modes that screen most lie between 14 and 52 meV. One mean stands for them only roughly.", "Electrons, at the zone-boundary point k = (0, 0, 1.5): the conductivity mass is 0.19, and α uses ⟨√m⟩² = 0.20. Summed over the polar modes, α is 0.64, and with a mean phonon of 19 meV the length √(ħ/2mω) is 31.6 Å. The polaron is bound by 12.4 meV, and its mass is 0.21. With the band's anisotropy, the coupling is taken to add to the polaron's mass as α = 0.71 would in a round band.", "Holes, at the zone-boundary point k = (0, 0, 1.5): the conductivity mass is 0.52, and α uses ⟨√m⟩² = 0.61. Summed over the polar modes, α is 1.14, and with a mean phonon of 20 meV the length √(ħ/2mω) is 17.9 Å. The polaron is bound by 22.8 meV, and its mass is 0.67. With the band's anisotropy, the coupling is taken to add to the polaron's mass as α = 1.38 would in a round band. By direction and band, the masses run from about 0.24 to 1.1 or more, so one mass stands for them only roughly.", "With so narrow a calculated gap, ε∞ and a light band's mass can be far off, and the polarons' values with them.", "Spin–orbit coupling more than halves the gap in r²SCAN+rVV10, so these values, which leave it out, may be far off."]}, "run_times": {"this_property": ["r²SCAN+rVV10 finite-difference Γ-point phonons with their ground state (10 atoms, 98 k-points): 4.2 min on 16 vCPUs (AMD EPYC).", "r²SCAN DFPT permittivity and Born charges with their ground state (10 atoms, 98 k-points, 128-point k-mesh for the field's response in a reduced basis): 4.3 min on 16 vCPUs (Intel Xeon).", "r²SCAN DFPT permittivity and Born charges with their ground state (10 atoms, 432 k-points, 1,568-point k-mesh for the field's response in a reduced basis): 22 min on 32 vCPUs (AMD EPYC).", "r²SCAN+rVV10 single point with band energies (10 atoms, 50 k-points, bands at 77 k-points): 12 s on 16 vCPUs (Intel Xeon).", "r²SCAN+rVV10 single point with band energies, 2 runs (10 atoms, 50 k-points, bands at 19 k-points): 37 to 41 s each on 4 vCPUs (Intel Xeon).", "Together these used 14 vCPU-hours."]}}